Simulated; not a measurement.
{"formula": "Y4NiSn8", "space_group": "Pmm2", "property": "orbital make-up of the electronic states", "method": {"name": "r²SCAN, with Löwdin's projections of the states", "program": "our DFT code", "known_error": "In our tests on 61 crystals, our DFT code and VASP agreed within 0.05 eV on a centre and 1 point on a share nine times in ten, but another choice of orbitals often changes a share by 10 to 60% of itself, and typically moves a centre by 0.1 eV, or by 0.3 for an early metal's d and 0.7 for a metal's p."}, "notes": ["Our DFT code projects the states on free atoms' orbitals, made orthogonal by Löwdin's method, and our own script averages over energy, so counts and shares are approximate.", "A shell's centre is the mean energy of the middle 80% of its filled states, over all its element's atoms, and its marks are the means around their 10% and 90% points. Its count includes its share of the bonds, so a formally empty shell has one too.", "Energies are from the Fermi level, and states are counted down to −12 eV, or −17 for Y 4d, Sn 5s and Sn 5p. A shell may have gaps between its marks, so its centre is a mean and needn't be a level. Weight in a distant band can pull a mark far out, and the centre too.", "Densities of states are of both spins, and are converged to about 5%, except beside narrow peaks and in dips. Those at the Fermi level are averaged over about 0.1 eV, so beside a steep edge they take in its tail.", "The rest of the states lies in shells that aren't named, such as most elements' outer s, or in no orbital, as between the atoms. Most metals' empty p shells aren't projected on, so their neighbours' counts and shares take in part of that weight.", "The d shell of Y is wide enough to take in part of the neighbours' states, so its weight in the filled states and at the Fermi level can be too high.", "These states are calculated without spin–orbit coupling, which would split Sn 5p."], "structure": {"cell": {"a": 4.385, "b": 4.36, "c": 17.009}, "sites": [["Y", "1a", 0, 0, 0], ["Y", "1b", 0, 0.5, 0.2017], ["Y", "1c", 0.5, 0, 0.494], ["Y", "1d", 0.5, 0.5, 0.7048], ["Ni", "1a", 0, 0, 0.7876], ["Sn", "1a", 0, 0, 0.3492], ["Sn", "1a", 0, 0, 0.6435], ["Sn", "1b", 0, 0.5, 0.53], ["Sn", "1b", 0, 0.5, 0.8616], ["Sn", "1c", 0.5, 0, 0.1634], ["Sn", "1c", 0.5, 0, 0.8609], ["Sn", "1d", 0.5, 0.5, 0.0461], ["Sn", "1d", 0.5, 0.5, 0.3458]], "relaxed_in": "r²SCAN", "starting_structure": "a calculated one from the Materials Project"}, "values": {"filled_shells": {"Y 4d": {"electrons_per_atom": 2.2, "centre_eV": -2.17, "lower_mark_eV": -7.0, "upper_mark_eV": -0.4}, "Ni 3d": {"electrons_per_atom": 8.9, "centre_eV": -2.16, "lower_mark_eV": -3.4, "upper_mark_eV": -1.0}, "Sn 5s": {"electrons_per_atom": 1.4, "centre_eV": -7.4, "lower_mark_eV": -9.7, "upper_mark_eV": -3.2}, "Sn 5p": {"electrons_per_atom": 2.7, "centre_eV": -2.76, "lower_mark_eV": -6.9, "upper_mark_eV": -0.8}}, "states_at_the_fermi_level_per_eV_per_atom": 0.33, "mean_states_per_eV_per_atom_in_ranges_from_the_fermi_level": {"−1.5 to 0 eV": 0.63, "−0.3 to 0 eV": 0.38, "0 to 0.3 eV": 0.4, "0 to 1.5 eV": 0.36}, "shares_at_the_fermi_level_percent": {"Sn 5p": 43, "Y 4d": 40, "Ni 3d": 8, "Sn 5s": 6, "the rest": 3}, "states_at_the_fermi_level_per_eV_per_atom_of_its_element": {"Y 4d": 0.42, "Ni 3d": 0.34, "Sn 5s": 0.031, "Sn 5p": 0.23}}, "ground_state": {"method": "r²SCAN", "program": "our DFT code", "energy_above_hull_meV_per_atom": 10, "magnetic_order": "none"}, "notes_on_the_results": {"notes": ["Within 1.5 eV of the Fermi level the density of states, per eV and atom and averaged over about 0.1 eV, is highest (0.87) at −1.40 eV. Within 1.5 eV of the Fermi level it is lowest (0.24) at +0.85 eV."]}, "run_times": {"this_property": ["Our DFT code, r²SCAN single point with density of states (13 atoms, 192 k-points, 900-point k-mesh for the density of states): 84 s on 16 vCPUs (AMD EPYC)."]}}